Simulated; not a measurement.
{"formula": "CaSi2O5", "space_group": "C2/c", "property": "relaxed structure and ground state", "method": {"name": "r²SCAN", "program": "VASP 6.6.1", "in_general": "The crystal is relaxed with density functional theory in VASP, a plane-wave PAW code, using r²SCAN, a meta-GGA functional, with spin. DFT starts from a learned potential's guess (PET-MAD or PET-OMat) where that lies near the starting structure, and from the starting structure too where the guess goes far. A few collinear magnetic orders are tried wherever a moment survives, and the relaxation keeps the starting symmetry unless such an order lowers it. All this is at 0 K, for perfectly ordered crystals, without zero-point energy, spin–orbit coupling, a Hubbard U or long-range dispersion forces. VASP gives the energies, forces and stresses, and our own optimiser moves the atoms and the cell, with the stress corrected for the finite cutoff."}, "values": {"volume_Å3_per_atom": 10.04, "density_g_per_cm3": 3.65, "formation_energy_eV_per_atom": -3.116, "cohesive_energy_eV_per_atom": 6.3, "band_gap_eV": 5.85, "least_direct_gap_eV": 6.06, "magnetic_order": "none"}, "structure": {"cell": {"a": 6.354, "b": 8.391, "c": 6.56, "beta": 113.35}, "sites": [["Ca", "4e", 0, 0.3286, 0.25], ["Si", "4a", 0, 0, 0], ["Si", "4e", 0, 0.6858, 0.25], ["O", "4e", 0, 0.0596, 0.25], ["O", "8f", 0.096, 0.2003, 0.6038], ["O", "8f", 0.1975, 0.4333, 0.9132]], "relaxed_in": "r²SCAN", "starting_structure": "a guess that was made from an entry of the Crystallography Open Database, and that a learned potential may have relaxed", "before_relaxation": {"space_group": "C2/c", "cell": {"a": 6.407, "b": 8.484, "c": 6.623, "beta": 113.15}, "sites": [["Ca", "4e", 0, 0.3291, 0.25], ["Si", "4a", 0, 0, 0], ["Si", "4e", 0, 0.686, 0.25], ["O", "4e", 0, 0.0596, 0.25], ["O", "8f", 0.0958, 0.2003, 0.6029], ["O", "8f", 0.1967, 0.4331, 0.9132]]}}, "notes_on_the_results": {"notes": ["Relaxed CaSi₂O₅: space group C2/c, 16 atoms in the primitive cell, 10.04 Å³ per atom, 3.65 g/cm³", "Neighbours: Ca has 9 O (7 at 2.26 to 2.41 and 2 at 3.07 Å) and 1 Si at 3.00 Å [2 more O at 3.36 Å]. Si1 has 6 O (2 at 1.71, 2 at 1.83 and 2 at 1.86 Å) [SiO₆ octahedron]. Si2 has 4 O at 1.63 Å [SiO₄ tetrahedron, angles 104 to 112°]. O1 has 2 Si at 1.71 Å (146° apart) and 1 Ca at 2.26 Å. O2 has 2 Si at 1.63 and 1.83 Å (128° apart) and 2 Ca at 2.37 and 2.41 Å. O3 has 2 Si at 1.63 and 1.86 Å (145° apart) and 2 Ca at 2.38 and 3.07 Å. The shortest Si–Si distance is 3.11 Å and Ca–Ca 3.79 Å.", "Formation energy: −3.116 eV per atom, from fcc Ca (space group Fm-3m), Si (space group Fd-3m) and O₂ molecules.", "Magnetism: no moments survive from a start with parallel spins.", "Band gap (r²SCAN): 5.85 eV, indirect, from a point near k = (0.43, 0.04, −0.19) to Γ. The least direct gap is 6.06 eV, at Γ. Here k is in the reciprocal axes of the conventional cell."]}, "run_times": {"this_calculation": ["The learned potential PET-MAD, first guess at the structure, which DFT may not use (16 atoms): 13 s on 4 vCPUs (AMD EPYC).", "VASP, r²SCAN single point (16 atoms, 36 k-points, spin-polarised, light settings): 94 s on 4 vCPUs (AMD EPYC).", "VASP, r²SCAN single point (16 atoms, 144 k-points): 1.7 min on 16 vCPUs (AMD EPYC).", "The learned potential PET-OMat, finite-difference Hessian to precondition DFT's relaxation (16 atoms): 10 s on 4 vCPUs (AMD EPYC).", "VASP, r²SCAN relaxation (16 atoms, 36 k-points, 2 steps): 85 s on 16 vCPUs (AMD EPYC).", "VASP, r²SCAN single point with band energies (16 atoms, 63 k-points, bands at 158 k-points): 3.6 min on 16 vCPUs (AMD EPYC).", "Together these used 1.9 vCPU-hours."]}}